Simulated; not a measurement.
{"formula": "C11H18EuI2N4O3", "space_group": "P-1", "property": "relaxed structure and formation energy", "method": {"name": "r²SCAN+rVV10", "program": "dft", "known_error": "On molecular and organic crystals with hydrogen in our tests, none with a Hubbard U, it put 14 formation energies 0.1 eV per atom below their measured enthalpies, and made volumes 5% too small, on average. Its competing phases and elements may have used any of our builds. Put on one zero, their energies agreed within 0.13 meV per atom in nine of ten, but about one magnetic run in fifty ended in another state."}, "notes": ["The values with spin–orbit coupling rest on a further run, with no atom moved and the spins started along c. All the others leave it out.", "The hull is built from a list of measured and predicted phases of these elements, in the same method. Most of those were relaxed by a learned potential and then loosely by DFT, which in a few left the potential's cell as it was.", "The formation energy leaves out zero-point energy, which matters with so much hydrogen.", "An organic compound can lie far above the hull and still keep, since its bonds change only over high barriers.", "The groups are judged by their atoms' distances, and leave out bonds to metals.", "A label such as N1 counts that element's sites, in the structure's order.", "Our list of phases has no other structure of this formula, so none was compared.", "r²SCAN can make the volume of a compound of divalent Eu 5% too small.", "r²SCAN+rVV10 can choose the wrong magnetic order, or give one to a crystal that really has none."], "caution": "Some of these results are doubtful; see the notes after them.", "values": {"formation_energy_eV_per_atom": -0.377, "energy_above_hull_meV_per_atom": 198, "cohesive_energy_eV_per_atom": 4.48, "band_gap_eV": 0.09, "gap_is_direct": true, "least_direct_gap_eV": 0.09, "density_g_per_cm3": 2.48, "volume_Å3_per_atom": 11.33, "magnetic_order": "ferromagnetic", "kind_of_order_is_decided_in_this_method": false, "net_moment_μB_per_formula_unit": 7.0, "formation_energy_with_spin_orbit_eV_per_atom": -0.376, "band_gap_with_spin_orbit_eV": 0.08, "covalent_groups_of_non_metals_per_formula_unit": {"C8H6N4": 1, "CH4O": 3}, "dimensions_of_bonding": 1, "is_polar": false, "nearest_neighbours_Å": {"H–O": 0.98, "H–C": 1.08, "N–C": 1.33, "H–I": 2.43, "Eu–O": 2.47}, "neighbours": {"N1, N2, N3 and N4": "2 C at 1.33 to 1.35 Å (117° apart) and 1 Eu at 2.62 to 2.64 Å", "H1 and H18": "1 O at 0.98 Å, facing 1 I at 2.59 to 2.60 Å (O–H···I 154 to 160°)", "H2, H3, H4, H5, H6, H7, H8, H10, H11, H12, H13, H14, H15, H16 and H17": "1 C at 1.08 to 1.10 Å", "H9": "1 O at 0.98 Å, facing 1 I at 2.43 Å (O–H···I 169°)", "Eu": "3 O (1 at 2.47, 1 at 2.52 and 1 at 2.53 Å), 4 N (1 at 2.62, 2 at 2.63 and 1 at 2.64 Å) and 1 I at 3.30 Å", "C1 and C2": "2 N at 1.34 to 1.35 Å and 1 C at 1.46 Å", "C3, C10 and C11": "3 H at 1.09 to 1.10 Å and 1 O at 1.43 to 1.44 Å", "C4, C5, C7 and C8": "1 H at 1.08 to 1.09 Å, 1 N at 1.33 Å and 1 C at 1.38 to 1.39 Å (N–C–C 122°)", "C6 and C9": "1 H at 1.08 Å and 2 C at 1.38 to 1.39 Å (C–C–C 117°)", "O1, O2 and O3": "1 H at 0.98 Å, 1 C at 1.43 to 1.44 Å and 1 Eu at 2.47 to 2.53 Å", "I1": "1 H at 2.43 Å", "I2": "4 H at 2.97 to 3.04 Å (bonded to other atoms) and 1 Eu at 3.30 Å"}, "shortest_distances_of_other_pairs_Å": {"Eu–C": 3.47}, "lowest_mixture_of_other_formulas": [{"formula": "NH4I", "space_group": "P4/nmm", "share_of_atoms": 0.308, "formation_energy_eV_per_atom": -0.499, "structure_is_from": "the Materials Project"}, {"formula": "C", "share_of_atoms": 0.276}, {"formula": "NH3", "space_group": "P2_13", "share_of_atoms": 0.205, "formation_energy_eV_per_atom": -0.365, "structure_is_from": "the Materials Project"}, {"formula": "Eu(OH)3", "space_group": "P6_3/m", "share_of_atoms": 0.179, "formation_energy_eV_per_atom": -1.885, "structure_is_from": "the Materials Project"}, {"formula": "CH4", "space_group": "I-43m", "share_of_atoms": 0.032, "formation_energy_eV_per_atom": -0.258, "structure_is_from": "the Materials Project"}], "energy_above_that_mixture_meV_per_atom": 198}, "structure": {"cell": {"a": 8.471, "b": 9.187, "c": 11.452, "alpha": 92.42, "beta": 94.61, "gamma": 95.23}, "sites": [["N", "2i", 0.0217, 0.058, 0.3532], ["N", "2i", 0.0674, 0.8774, 0.1086], ["N", "2i", 0.1382, 0.1583, 0.5395], ["N", "2i", 0.1572, 0.9318, 0.9216], ["H", "2i", 0.0062, 0.6278, 0.3468], ["H", "2i", 0.0521, 0.4711, 0.1926], ["H", "2i", 0.0861, 0.166, 0.2068], ["H", "2i", 0.1151, 0.6039, 0.7358], ["H", "2i", 0.1434, 0.5073, 0.8673], ["H", "2i", 0.1847, 0.7299, 0.2052], ["H", "2i", 0.2613, 0.3638, 0.3228], ["H", "2i", 0.2868, 0.3495, 0.5419], ["H", "2i", 0.318, 0.8914, 0.6257], ["H", "2i", 0.339, 0.819, 0.8655], ["H", "2i", 0.3664, 0.6772, 0.0465], ["H", "2i", 0.4164, 0.4629, 0.8304], ["H", "2i", 0.3965, 0.5425, 0.2265], ["H", "2i", 0.4374, 0.5021, 0.6802], ["H", "2i", 0.4098, 0.0046, 0.3527], ["H", "2i", 0.4413, 0.9853, 0.201], ["H", "2i", 0.4552, 0.1625, 0.2707], ["H", "2i", 0.5019, 0.2552, 0.6626], ["Eu", "2i", 0.1797, 0.1376, 0.768], ["C", "2i", 0.0433, 0.0584, 0.471], ["C", "2i", 0.0606, 0.9486, 0.0082], ["C", "2i", 0.0689, 0.5131, 0.7859], ["C", "2i", 0.1008, 0.1665, 0.3018], ["C", "2i", 0.1778, 0.7835, 0.1224], ["C", "2i", 0.1988, 0.2759, 0.3655], ["C", "2i", 0.2137, 0.2671, 0.4862], ["C", "2i", 0.2631, 0.8337, 0.9361], ["C", "2i", 0.2785, 0.755, 0.0364], ["C", "2i", 0.4754, 0.4355, 0.7526], ["C", "2i", 0.478, 0.0489, 0.2828], ["O", "2i", 0.0732, 0.377, 0.7204], ["O", "2i", 0.3553, 0.9619, 0.6913], ["O", "2i", 0.4345, 0.2824, 0.7237], ["I", "2i", 0.2726, 0.6942, 0.4748], ["I", "2i", 0.2967, 0.2975, 0.0277]], "relaxed_in": "r²SCAN+rVV10", "before_relaxation": {"source": "a measured one from the Crystallography Open Database", "space_group": "P-1", "cell": {"a": 8.711, "b": 9.239, "c": 11.683, "alpha": 93, "beta": 93.47, "gamma": 94.71}, "sites": [["N", "2i", 0.0186, 0.0579, 0.3554], ["N", "2i", 0.0693, 0.8844, 0.1089], ["N", "2i", 0.1353, 0.1562, 0.5372], ["N", "2i", 0.1521, 0.9301, 0.9218], ["H", "2i", 0.0257, 0.6414, 0.3306], ["H", "2i", 0.0407, 0.4696, 0.1936], ["H", "2i", 0.0859, 0.1652, 0.2249], ["H", "2i", 0.1052, 0.5916, 0.7464], ["H", "2i", 0.125, 0.5115, 0.8607], ["H", "2i", 0.1918, 0.7514, 0.1934], ["H", "2i", 0.2398, 0.3507, 0.3291], ["H", "2i", 0.2694, 0.3364, 0.5257], ["H", "2i", 0.3047, 0.8985, 0.6285], ["H", "2i", 0.3274, 0.8161, 0.8774], ["H", "2i", 0.3595, 0.7015, 0.0498], ["H", "2i", 0.4221, 0.4681, 0.822], ["H", "2i", 0.4225, 0.5331, 0.2391], ["H", "2i", 0.4264, 0.5025, 0.6922], ["H", "2i", 0.435, 0.0324, 0.3629], ["H", "2i", 0.4415, 0.9833, 0.2329], ["H", "2i", 0.4621, 0.1491, 0.2719], ["H", "2i", 0.4877, 0.2576, 0.6649], ["Eu", "2i", 0.1848, 0.1418, 0.7679], ["C", "2i", 0.043, 0.0582, 0.4702], ["C", "2i", 0.061, 0.9483, 0.0086], ["C", "2i", 0.0634, 0.5142, 0.7899], ["C", "2i", 0.0957, 0.1644, 0.3046], ["C", "2i", 0.181, 0.7952, 0.1238], ["C", "2i", 0.1903, 0.2746, 0.3655], ["C", "2i", 0.2065, 0.2648, 0.4824], ["C", "2i", 0.2637, 0.8345, 0.9367], ["C", "2i", 0.283, 0.7648, 0.0386], ["C", "2i", 0.4676, 0.4453, 0.7511], ["C", "2i", 0.4827, 0.0532, 0.2929], ["O", "2i", 0.0644, 0.3759, 0.7237], ["O", "2i", 0.3555, 0.9546, 0.6906], ["O", "2i", 0.4328, 0.2928, 0.7183], ["I", "2i", 0.2661, 0.6943, 0.469], ["I", "2i", 0.294, 0.2933, 0.0298]]}}, "measured": ["Measured at 100 K: a = 8.711 Å, b = 9.239 Å, c = 11.683 Å, α = 93.00°, β = 93.47° and γ = 94.71° (Chem.Commun., 2010; COD 7105717). The relaxed volume is 5.4% smaller. In the measured cell, the relaxed fractional coordinates put every atom but H within 0.13 Å of its measured place, and every H within 0.38 Å. A measured place of H is often rough, above all where it was found with X-rays, which hardly see H and put it too near the atom that it is bonded to."], "notes_on_the_results": {"notes": ["DFT reaches this structure both by itself and after a learned potential has taken the relaxation's first steps. No distortion of lower symmetry was looked for, except any that an order of spins or orbitals brings, so the crystal may be unstable against one.", "Its volume ends 5% smaller than in the measured structure from which it began. The calculation leaves out thermal and zero-point expansion.", "The strongest bonds, judged by their lengths, form chains and single I atoms, and the shortest contact between those is H–H at 2.29 Å. That joins two of one kind of part, and not parts of different kinds. Between atoms other than H it is O–I at 3.40 Å.", "The formation energy is relative to N₂ molecules, H₂ molecules, distorted bcc Eu (antiferromagnetic in r²SCAN+rVV10), graphite, O₂ molecules and solid I₂.", "The magnetic order is undecided, since the lowest states are too close to rank with confidence.", "The band gap is direct, at the zone-boundary point k = (0.5, −0.5, 0). Both edges of the gap belong to the majority spin. The valence bands are as high at the zone-boundary point k = (0.5, 0, 0), to within 0.01 eV. r²SCAN puts europium's filled 4f states too high, so the real gap may be much wider than r²SCAN's. Here k is in the reciprocal axes of the conventional cell.", "Spin–orbit coupling changes the gap by at most a third, and on average narrows the direct gaps by under a third of the least one, so the bands are taken not to be inverted by it. Its band edges weren't searched for again with spin–orbit coupling, so its gap with that may be too wide."]}, "run_times": {"relaxation_and_ground_state": ["The learned potential PET-OMat, first guess at the structure, which DFT may not use (78 atoms): 38 s on 4 vCPUs (Intel Xeon).", "r²SCAN+rVV10 single point, 23 runs (spin-polarised): from 25 s (78 atoms, 12 k-points) to 97 s (78 atoms, 64 k-points) on 16 vCPUs (AMD EPYC), summing to 24 min.", "r²SCAN+rVV10 relaxation, 9 runs (spin-polarised): from 55 s (78 atoms, 12 k-points, 10 steps) to 5.5 min (156 atoms, 32 k-points, 2 steps) on 16 vCPUs (AMD EPYC), summing to 28 min.", "r²SCAN+rVV10 single point with band energies, 3 runs (78 atoms, spin-polarised): from 67 s (36 k-points, bands at 18 k-points) to 4.5 min (120 k-points, bands at 158 k-points) on 16 vCPUs (AMD EPYC), summing to 8.6 min.", "r²SCAN+rVV10+SOC single point with band energies (78 atoms, 36 k-points, bands at 18 k-points): 4.2 min on 16 vCPUs (AMD EPYC).", "Together these used 17 vCPU-hours."]}}